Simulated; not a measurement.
{"formula": "TiCl4", "space_group": "P2_1/c", "property": "relaxed structure and ground state", "method": {"name": "HSEsol", "program": "dft", "in_general": "The crystal is relaxed with density functional theory in a plane-wave PAW code, using HSEsol, a hybrid of PBEsol with a quarter of exact exchange at short range, with spin. DFT starts from a learned potential's guess (PET-MAD or PET-OMat) where that lies near the starting structure, and from the starting structure too where the guess goes far. A few collinear magnetic orders are tried wherever a moment survives, and the relaxation keeps the starting symmetry unless such an order lowers it. All this is at 0 K, for perfectly ordered crystals, without zero-point energy, spin–orbit coupling, a Hubbard U or long-range dispersion forces. Here r²SCAN relaxes each crystal first and searches its magnetic orders. HSEsol then relaxes it again on a coarser k-mesh, and its energy is corrected to the usual mesh by the change that r²SCAN shows between the two. In HSE06, where we tested it, that leaves an error of about 2 meV per atom in an insulator, and up to 20 in a metal. Where both functionals give a crystal no moments and a gap of over 0.15 eV, and r²SCAN shows that the coarser mesh displaces its structure, that is corrected in the same way.", "caveats": ["HSEsol keeps HSE06's screening length, which HSE06's authors chose partly by its agreement with 13 solids' measured band gaps, and this crystal may have been among them."]}, "values": {"volume_Å3_per_atom": 34.48, "density_g_per_cm3": 1.83, "formation_energy_eV_per_atom": -1.726, "band_gap_eV": 4.92, "least_direct_gap_eV": 4.94, "magnetic_order": "none"}, "structure": {"cell": {"a": 10.17, "b": 6.803, "c": 10.196, "beta": 102.21}, "sites": [["Ti", "4e", 0.2497, 0.0749, 0.3649], ["Cl", "4e", 0.0788, 0.0735, 0.199], ["Cl", "4e", 0.1975, 0.573, 0.0335], ["Cl", "4e", 0.3067, 0.1263, 0.9189], ["Cl", "4e", 0.415, 0.5755, 0.8069]], "relaxed_in": "HSEsol", "starting_structure": "a measured one from the Crystallography Open Database", "before_relaxation": {"space_group": "P2_1/c", "cell": {"a": 9.67, "b": 6.474, "c": 9.682, "beta": 102.17}, "sites": [["Ti", "4e", 0.2491, 0.0767, 0.3667], ["Cl", "4e", 0.0686, 0.0749, 0.1911], ["Cl", "4e", 0.1932, 0.5797, 0.0447], ["Cl", "4e", 0.3102, 0.1077, 0.9235], ["Cl", "4e", 0.4228, 0.5833, 0.8043]]}}, "measured": ["Measured at 150 K: a = 9.670 Å, b = 6.474 Å, c = 9.682 Å and β = 102.17° (Dawson et al., Acta Crystallographica E, 2002; COD 2201249). The relaxed volume is 16.4% larger. In the measured cell, the relaxed fractional coordinates put every atom within 0.14 Å of its measured place."], "notes_on_the_results": {"notes": ["Relaxed TiCl₄: space group P2_1/c, 20 atoms in the primitive cell, 34.48 Å³ per atom, 1.83 g/cm³", "Neighbours: Ti has 4 Cl (3 at 2.15 and 1 at 2.16 Å) [TiCl₄ tetrahedron]. Cl1 has 1 Ti at 2.15 Å. Cl2 has 1 Ti at 2.15 Å. Cl3 has 1 Ti at 2.15 Å. Cl4 has 1 Ti at 2.16 Å.", "The strongest bonds, judged by their lengths, form separate TiCl₄ groups, and the shortest contact between those is Cl–Cl at 3.97 Å.", "Formation energy: −1.726 eV per atom, from ω-Ti (space group P6/mmm, ferrimagnetic in the lowest state that our search found in HSEsol, unlike the real metal; HSEsol puts this form 27 meV per atom lower than hcp Ti) and Cl₂ molecules.", "Magnetism: no moments.", "r²SCAN had relaxed the crystal to 31.97 Å³ per atom.", "Band gap (HSEsol): 4.92 eV, indirect, from the zone-boundary point k = (0.5, 0, 0) to the zone-boundary point k = (0, 0.5, 0.5). The least direct gap is 4.94 eV, at the zone-boundary point k = (0, 0.5, 0.5). On this structure r²SCAN's gap is 3.92 eV, and its least direct gap is 3.94 eV. Here k is in the reciprocal axes of the conventional cell."]}, "run_times": {"this_calculation": ["r²SCAN single point, 2 runs (20 atoms): 5 s (9 k-points) and 17 s (18 k-points, spin-polarised) on 4 vCPUs (AMD EPYC).", "r²SCAN single point (20 atoms, 54 k-points): 8 s on 16 vCPUs (AMD EPYC).", "r²SCAN relaxation, 2 runs (20 atoms): 9 s (18 k-points, 7 steps) and 9 s (60 k-points, 2 steps) on 16 vCPUs (Intel Xeon).", "HSEsol relaxation (20 atoms, 9 k-points, 6 steps): 4.3 min on 16 vCPUs (AMD EPYC).", "r²SCAN single point with band energies, 3 runs (20 atoms, 18 k-points): from 7 s (bands at 9 k-points) to 9 s (bands at 43 k-points) on 16 vCPUs (AMD EPYC), summing to 24 s.", "HSEsol single point with band energies (20 atoms, 12 k-points, bands at 2 k-points): 53 s on 32 vCPUs (AMD EPYC).", "Together these used 1.9 vCPU-hours."]}}